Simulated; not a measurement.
{"formula": "BaMnO3", "space_group": "P6_3/mmc", "property": "the optical frequencies, with the atoms that move in each", "method": {"name": "lattice dynamics at Γ, starting from the crystal as relaxed in LDA", "program": "our DFT code", "run_in": "LDA", "as_run": ["Our DFT code calculated the vibrations at Γ by perturbation theory in LDA, for the relaxed crystal, in its magnetic order and averaged over that order's domains."], "in_general": "The harmonic frequencies at the zone centre of the primitive cell are calculated in the ground state's own method and magnetic order, for a metal or an insulator. They leave out the longitudinal shift, anharmonicity and the rest of the zone, so they can't show that a crystal is stable. Against 15 or more crystals' measurements, r²SCAN's and HSE06's highest frequency was typically 2 or 3% off, more if soft. Our DFT code gives the force constants, or VASP the forces on displaced atoms, from which our own scripts take them. The scripts impose the crystal's symmetry and the acoustic sum rule, and find the modes."}, "notes": ["Our DFT code calculated the vibrations at Γ by perturbation theory in LDA, for the relaxed crystal, in its magnetic order and averaged over that order's domains."], "structure": {"cell": {"a": 5.573, "c": 4.669}, "sites": [["Ba", "2c", "1/3", "2/3", 0.25], ["Mn", "2a", 0, 0, 0], ["O", "6h", 0.849, 0.698, 0.25]], "relaxed_in": "LDA", "starting_structure": "a calculated one from the Materials Project"}, "values": {"lowest_optical_vibration_at_Γ_in_cm⁻¹": 45, "highest_vibration_at_Γ_without_the_longitudinal_shift_in_cm⁻¹": 687}, "notes_on_the_results": {"notes": ["Optical vibrations at Γ in cm⁻¹, each with the element that has the largest share of its kinetic energy: 45 (43% Ba), 76 (100% Ba), 121 (×2, 100% Ba), 147 (×2, 43% Ba), 157 (100% O), 252 (×2, 95% Mn), 261 (76% Mn), 264 (100% O), 345 (×2, 100% O), 385 (×2, 90% O), 404 (52% O), 417 (×2, 95% O), 436 (×2, 100% O), 548 (×2, 100% O), 561 (100% O), 624 (×2, 61% O), 657 (76% O), 687 (100% O). In a polar crystal these are the transverse frequencies.", "Each element's frequency in cm⁻¹, if one of its atoms moved in every primitive cell, all in step, with the other atoms held, as a root mean square over sites and directions: Ba 96, Mn 345 and O 449. The root mean square of all the frequencies at Γ, with the three acoustic ones as zero, is 383 cm⁻¹."]}, "run_times": {"this_calculation": ["Our DFT code, LDA DFPT Γ-point phonons with their ground state (20 atoms, 72 k-points, spin-polarised): 10 min on 16 vCPUs (Intel Xeon)."]}}